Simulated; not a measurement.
{"formula": "CsAgZrSe2S", "space_group": "P2_1/m", "property": "Bader charges", "method": {"name": "r²SCAN+rVV10, with Bader's analysis of the density", "program": "our DFT code", "known_error": "In our tests on over 100 crystals, our DFT code's and VASP's mean charges of an element differed by 0.01 e in the median, and by about 0.3 e at most, in perchlorates, where our DFT code's match a calculation with all the electrons."}, "notes": ["Sites are numbered by element in the order of the structure's list, and are given only where an element's atoms differ by 0.05 e or more.", "A Bader charge is not an oxidation state: in a salt it's usually smaller, and in an alloy it also counts how the atoms share the space.", "Our own script averages the atoms' charges, and gives any maximum of the density on a bond between two like atoms of a non-metal or metalloid to those atoms.", "The remaining notes are on the crystal's structure and ground state.", "r²SCAN+rVV10 puts Cu's and Ag's filled d levels too high, so such a compound's gap is typically 0.6 to 1.1 eV too narrow, and can close."], "structure": {"cell": {"a": 9.043, "b": 3.987, "c": 9.961, "beta": 112.82}, "sites": [["Cs", "2e", 0.2455, 0.25, 0.2825], ["Ag", "2e", 0.0729, 0.25, 0.6059], ["Zr", "2e", 0.6908, 0.25, 0.1592], ["Se", "2e", 0.1229, 0.25, 0.8807], ["Se", "2e", 0.5239, 0.25, 0.8589], ["S", "2e", 0.7622, 0.25, 0.428]], "relaxed_in": "r²SCAN+rVV10", "starting_structure": "a calculated one from the Open Quantum Materials Database"}, "values": {"mean_charges_e": {"Cs": 0.8, "Ag": 0.25, "Zr": 2.07, "Se": -1.08, "S": -0.97}, "charges_of_unlike_sites_e": {"Se1": -1.02, "Se2": -1.14}, "mean_basin_volumes_Å3": {"Cs": 36.5, "Ag": 19.0, "Zr": 13.4, "Se": 33.3, "S": 28.3}}, "ground_state": {"method": "r²SCAN+rVV10", "program": "our DFT code", "energy_above_hull_meV_per_atom": 18, "magnetic_order": "none"}, "run_times": {"this_property": ["Our DFT code, r²SCAN+rVV10 single point with Bader charges (12 atoms, 120 k-points): 15 s on 16 vCPUs (Intel Xeon)."]}}